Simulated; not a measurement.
{"material": "amorphous SiO₂/largely crystalline HfO₂ with an oxide layer of 50% Ba and 50% Sc", "family": "dipole layers between amorphous silica and largely crystalline hafnia", "design": {"dopant": "Sc", "codopant": "Ba", "share": 50}, "added_cations_1e14_per_cm2": {"Ba": 3.63, "Sc": 3.63}, "method": "Learned potentials made this structure. NEP89 quenched the two films, and PET-MAD relaxed them, and then, with every mass set to 25 u, melted the middle of the stack at 5000 K, held it at 3200 K for 4.5 ps, cooled it to 1400 K in 9 ps and then to 100 K, and relaxed it. r²SCAN at 500 eV (PAW, Γ point, dipole correction) then relaxed it for up to 12 steps, towards 0.12 eV/Å. Atoms tagged 0 stayed where the potentials put them, and those tagged 2 moved as one body. The undoped stacks' and crystalline oxides' values were calculated beforehand in the DFT code, with the same PAW files. A threshold shift is the vacuum step of a blank, which is the same stack with a layer of HfO₂, less this stack's.", "check_against_measurements": "This method missed its check: for six elements, differences between mean shifts were 0.32 V off, where 0.25 was allowed and predicting no change gives 0.44. That supports a large change's direction, and not its size. The other quantities are unchecked. No measured shift was compared for Ba. Measured with Sc alone, in other stacks: −0.05 V for a whole film of its oxide, with fixed charge taken out (Adachi et al., ECS Transactions 11(4), 157, 2007).", "limits": "There is no silicon channel, gate metal or fixed charge, and the layer was put at the interface by hand. The potentials have no explicit long-range electrostatics. PET-MAD's energies favour large dipoles more than r²SCAN's do, so it probably exaggerates differences between layers. The slab's free faces can set its gap. The melt's height is fixed by an assumed volume for each oxide, which the added thickness mostly repeats.", "note": "This is one small glass. Its step scatters from glass to glass by 0.6 to 1.2 V, depending on the layer, so only the mean of many is a prediction. A state's shares are as the DFT code divides it among the atoms, and another division would give other shares.", "zero_of_the_shifts": "The blank only adds HfO₂ to HfO₂, which should shift nothing, yet its vacuum step lies 0.26 ± 0.05 V from that of the stack with no layer, for an unknown cause. So the zero of these shifts is unsure by about that much, and those from the blank were mostly more negative than the measured ones.", "threshold_shift_of_all_cells_V": {"mean": -0.88, "standard_error": 0.081, "cells": 128, "mean_from_the_stack_with_no_layer": -0.615}, "r2SCAN": {"vacuum_step_hafnia_less_silica_eV": 0.621, "slab_gap_eV": 2.758, "highest_filled_state_shares": {"O": 0.95, "Si": 0.0, "Hf": 0.04, "Ba": 0.0, "Sc": 0.0}, "lowest_empty_state_shares": {"O": 0.59, "Si": 0.38, "Hf": 0.0, "Ba": 0.03, "Sc": 0.0}, "threshold_shift_V": -2.446, "largest_force_left_eV_per_angstrom": 0.07, "dopants": {"Ba": {"effective_coordination_number": 4.43, "oxygen_bond_angstrom": 2.637, "share_of_its_oxygens_on_Si": 0.69, "share_of_its_oxygens_on_Hf": 0.44}, "Sc": {"effective_coordination_number": 5.51, "oxygen_bond_angstrom": 2.096, "share_of_its_oxygens_on_Si": 0.14, "share_of_its_oxygens_on_Hf": 0.86}}, "Si_O_Si_bridges": 41, "oxygens_on_one_Si": 13, "O_O_bonds": 0}, "structure_from_the_learned_potentials": {"cell_angstrom": [10.5, 10.5, 29.0], "elements": "O Si O O O O O O Si Si O O O Si O O O Si O O Si O O O Si Si O Si Si Si Si O O O O O O Si Si O Si O Si O O O O O Si Si O O O Si O O O Si O O Si O Si O O Si Si O O O O O Hf O O O Hf O O O O O O O O O Hf O Hf O O O O O O O Hf O O O O O Hf O Hf O O O Hf O Hf Hf Hf O O O Hf O Hf Hf O O O Hf Hf O Hf O Hf O O Hf O O O Hf O Hf Hf Hf O Hf O O O Ba O O O O Ba O Sc Ba Sc O Sc Ba Sc O O O", "tags": "110000110001111101010001101100011000100010010101110001001001010101101000212111222211222212122122111221111212222212121111211221222122111112122111111111111111111111", "positions_angstrom": [[3.414, 7.478, 15.021], [0.379, 1.63, 8.84], [7.84, 9.416, 5.56], [8.157, 5.403, 7.35], [1.144, 0.239, 5.807], [3.814, 4.537, 5.548], [5.41, 10.339, 12.901], [6.71, 0.865, 9.636], [5.002, 1.686, 6.083], [2.759, 5.348, 6.51], [5.724, 2.92, 5.337], [4.726, 2.314, 13.345], [4.64, 9.638, 9.907], [4.075, 0.834, 13.057], [7.168, 4.621, 11.345], [7.173, 8.737, 9.87], [7.448, 3.324, 8.858], [8.685, 5.249, 11.208], [1.737, 1.59, 7.929], [3.009, 0.977, 11.881], [8.158, 5.497, 5.722], [0.932, 2.723, 5.609], [3.029, 6.828, 5.929], [9.267, 5.011, 9.691], [8.29, 8.422, 10.962], [9.995, 9.21, 8.613], [9.751, 8.762, 10.156], [2.24, 4.563, 15.274], [6.322, 9.556, 6.126], [4.019, 7.942, 6.544], [8.679, 4.283, 8.4], [5.214, 5.69, 9.923], [8.423, 6.867, 11.391], [1.177, 5.092, 6.409], [6.14, 9.698, 7.744], [0.122, 8.522, 5.564], [9.636, 4.714, 12.336], [4.744, 5.787, 8.406], [5.435, 4.437, 5.791], [9.903, 0.354, 8.662], [5.618, 4.466, 10.929], [5.652, 0.36, 5.466], [0.051, 3.935, 6.187], [4.706, 4.613, 12.276], [9.838, 3.474, 7.582], [6.34, 4.141, 14.426], [8.956, 8.503, 7.6], [5.291, 3.09, 10.115], [2.079, 7.261, 14.077], [6.201, 2.263, 9.026], [4.578, 7.365, 7.981], [5.369, 8.294, 5.713], [9.338, 4.465, 5.233], [6.787, 9.634, 13.484], [8.583, 6.984, 5.322], [2.973, 9.179, 6.454], [0.353, 2.416, 10.144], [1.333, 9.26, 6.411], [5.412, 1.902, 7.628], [5.235, 9.933, 16.127], [9.041, 8.372, 5.978], [7.61, 0.098, 14.486], [1.845, 1.586, 6.309], [7.921, 9.239, 12.306], [5.596, 4.886, 7.353], [4.947, 3.839, 13.726], [6.075, 9.846, 9.358], [3.397, 1.702, 5.9], [2.15, 7.755, 12.603], [3.217, 5.222, 8.093], [0.969, 8.95, 7.968], [6.674, 5.241, 5.093], [6.534, 7.75, 23.481], [7.036, 0.616, 18.046], [10.491, 6.011, 23.854], [4.3, 4.51, 18.026], [3.777, 0.786, 16.297], [1.365, 2.515, 19.439], [2.432, 9.507, 23.902], [5.237, 9.498, 23.851], [2.751, 4.252, 22.078], [0.032, 4.263, 21.891], [1.749, 5.601, 14.095], [7.224, 7.832, 18.214], [2.433, 6.001, 23.896], [8.007, 0.753, 22.09], [6.533, 0.75, 23.478], [7.679, 9.503, 23.907], [0.295, 4.116, 19.833], [0.038, 0.754, 21.894], [9.832, 8.175, 18.071], [10.483, 2.514, 23.845], [2.757, 0.752, 22.086], [1.397, 5.799, 19.606], [5.288, 7.744, 21.893], [8.01, 7.757, 22.097], [0.424, 7.028, 16.703], [8.324, 2.26, 16.404], [6.96, 4.202, 17.977], [5.28, 4.249, 21.885], [2.427, 2.506, 23.896], [2.066, 0.024, 17.032], [5.469, 0.778, 19.784], [1.928, 5.424, 16.671], [8.25, 2.491, 18.402], [0.04, 7.768, 21.902], [9.617, 0.709, 18.271], [8.004, 4.258, 22.085], [3.871, 6.001, 22.368], [7.674, 2.503, 23.896], [9.122, 6.007, 22.381], [1.283, 4.255, 23.474], [3.124, 6.09, 18.478], [5.286, 0.746, 21.89], [1.429, 9.619, 19.865], [5.236, 5.994, 23.846], [8.174, 9.528, 18.713], [6.72, 9.582, 20.073], [0.359, 7.818, 19.795], [5.125, 7.902, 15.878], [5.232, 2.502, 23.843], [1.78, 7.704, 18.142], [4.174, 9.427, 20.262], [1.289, 7.757, 23.484], [1.284, 0.756, 23.479], [9.36, 6.22, 20.093], [3.873, 9.502, 22.373], [7.679, 6.0, 23.906], [9.117, 2.507, 22.371], [9.431, 9.434, 20.295], [10.489, 9.515, 23.865], [3.868, 2.503, 22.367], [3.248, 0.453, 14.405], [6.385, 8.232, 14.244], [6.71, 2.476, 19.778], [8.089, 5.948, 18.426], [4.07, 5.991, 20.221], [6.529, 4.251, 23.473], [0.367, 0.851, 19.829], [9.126, 9.507, 22.385], [2.758, 7.755, 22.09], [5.466, 4.145, 19.738], [4.26, 2.522, 20.309], [9.404, 2.428, 20.281], [6.609, 5.897, 19.846], [1.458, 3.467, 12.203], [1.552, 3.141, 15.093], [4.185, 0.591, 18.318], [6.098, 6.227, 16.2], [9.206, 6.125, 16.569], [8.036, 6.059, 14.283], [4.339, 7.725, 17.987], [5.653, 7.797, 19.803], [0.091, 1.018, 15.717], [6.808, 1.063, 16.023], [9.475, 4.186, 18.383], [2.985, 9.45, 18.582], [2.472, 9.28, 10.766], [5.621, 4.289, 16.433], [0.79, 7.854, 14.979], [3.875, 4.393, 14.904], [5.181, 2.249, 16.22]]}, "structure_after_r2SCAN": {"cell_angstrom": [10.5, 10.5, 29.0], "elements": "O Si O O O O O O Si Si O O O Si O O O Si O O Si O O O Si Si O Si Si Si Si O O O O O O Si Si O Si O Si O O O O O Si Si O O O Si O O O Si O O Si O Si O O Si Si O O O O O Hf O O O Hf O O O O O O O O O Hf O Hf O O O O O O O Hf O O O O O Hf O Hf O O O Hf O Hf Hf Hf O O O Hf O Hf Hf O O O Hf Hf O Hf O Hf O O Hf O O O Hf O Hf Hf Hf O Hf O O O Ba O O O O Ba O Sc Ba Sc O Sc Ba Sc O O O", "tags": "110000110001111101010001101100011000100010010101110001001001010101101000212111222211222212122122111221111212222212121111211221222122111112122111111111111111111111", "positions_angstrom": [[3.928, 7.491, 15.114], [0.438, 1.568, 8.911], [7.84, 9.416, 5.56], [8.157, 5.403, 7.35], [1.144, 0.239, 5.807], [3.814, 4.537, 5.548], [5.62, 10.264, 13.017], [6.744, 0.854, 9.614], [5.002, 1.686, 6.083], [2.759, 5.348, 6.51], [5.724, 2.92, 5.337], [5.221, 2.275, 13.425], [4.632, 9.686, 9.88], [4.394, 0.871, 13.271], [7.274, 4.564, 11.262], [7.168, 8.719, 9.865], [7.448, 3.324, 8.858], [8.759, 5.249, 11.194], [1.737, 1.59, 7.929], [3.237, 1.042, 12.176], [8.158, 5.497, 5.722], [0.932, 2.723, 5.609], [3.029, 6.828, 5.929], [9.324, 5.002, 9.666], [8.318, 8.405, 10.93], [9.995, 9.21, 8.613], [9.774, 8.733, 10.135], [2.72, 4.572, 15.314], [6.322, 9.556, 6.126], [4.019, 7.942, 6.544], [8.679, 4.283, 8.4], [5.221, 5.644, 9.922], [8.443, 6.855, 11.359], [1.177, 5.092, 6.409], [6.14, 9.698, 7.744], [0.122, 8.522, 5.564], [9.774, 4.775, 12.298], [4.744, 5.787, 8.406], [5.435, 4.437, 5.791], [9.903, 0.354, 8.662], [5.704, 4.438, 10.936], [5.652, 0.36, 5.466], [0.051, 3.935, 6.187], [4.908, 4.559, 12.349], [9.838, 3.474, 7.582], [6.782, 4.202, 14.385], [8.956, 8.503, 7.6], [5.309, 3.069, 10.122], [2.583, 7.332, 14.193], [6.212, 2.252, 9.029], [4.578, 7.365, 7.981], [5.369, 8.294, 5.713], [9.338, 4.465, 5.233], [7.058, 9.626, 13.518], [8.583, 6.984, 5.322], [2.973, 9.179, 6.454], [0.53, 2.256, 10.267], [1.333, 9.26, 6.411], [5.412, 1.902, 7.628], [5.826, 9.879, 16.202], [9.041, 8.372, 5.978], [7.961, 0.102, 14.42], [1.845, 1.586, 6.309], [8.07, 9.289, 12.234], [5.596, 4.886, 7.353], [5.363, 3.822, 13.785], [6.087, 9.844, 9.361], [3.397, 1.702, 5.9], [2.586, 7.894, 12.736], [3.217, 5.222, 8.093], [0.969, 8.95, 7.968], [6.674, 5.241, 5.093], [7.343, 7.635, 23.592], [7.77, 0.476, 18.13], [11.299, 5.896, 23.966], [5.007, 4.42, 18.117], [4.468, 0.775, 16.534], [2.127, 2.418, 19.534], [3.241, 9.392, 24.013], [6.046, 9.384, 23.962], [3.56, 4.137, 22.189], [0.84, 4.148, 22.002], [2.253, 5.675, 14.168], [7.974, 7.699, 18.368], [3.242, 5.886, 24.007], [8.815, 0.638, 22.201], [7.341, 0.635, 23.589], [8.487, 9.389, 24.019], [1.042, 4.001, 19.94], [0.846, 0.639, 22.005], [10.562, 8.106, 18.195], [11.291, 2.4, 23.956], [3.565, 0.637, 22.198], [2.169, 5.666, 19.735], [6.096, 7.629, 22.004], [8.818, 7.642, 22.208], [1.085, 6.973, 16.829], [9.056, 2.102, 16.461], [7.68, 4.12, 17.993], [6.089, 4.134, 21.996], [3.235, 2.391, 24.008], [2.758, 0.028, 17.312], [6.275, 0.67, 19.907], [2.529, 5.355, 16.757], [9.019, 2.374, 18.458], [0.848, 7.653, 22.013], [10.36, 0.61, 18.372], [8.812, 4.143, 22.196], [4.68, 5.886, 22.479], [8.482, 2.388, 24.007], [9.93, 5.892, 22.492], [2.092, 4.141, 23.586], [3.842, 5.989, 18.602], [6.095, 0.631, 22.001], [2.202, 9.503, 20.034], [6.044, 5.88, 23.958], [8.924, 9.415, 18.835], [7.508, 9.474, 20.21], [1.114, 7.728, 19.922], [5.65, 7.856, 15.969], [6.04, 2.387, 23.955], [2.491, 7.601, 18.268], [4.97, 9.295, 20.371], [2.098, 7.642, 23.596], [2.092, 0.641, 23.59], [10.144, 6.092, 20.2], [4.681, 9.388, 22.484], [8.487, 5.885, 24.017], [9.925, 2.392, 22.482], [10.208, 9.333, 20.402], [11.297, 9.4, 23.976], [4.676, 2.388, 22.478], [3.658, 0.584, 14.694], [6.813, 8.194, 14.275], [7.493, 2.386, 19.828], [8.841, 5.809, 18.569], [4.843, 5.911, 20.307], [7.338, 4.136, 23.584], [1.137, 0.742, 19.92], [9.934, 9.392, 22.496], [3.566, 7.64, 22.201], [6.212, 4.031, 19.824], [5.056, 2.414, 20.409], [10.183, 2.313, 20.373], [7.38, 5.75, 19.973], [1.63, 3.512, 12.335], [1.902, 3.237, 15.023], [4.963, 0.482, 18.472], [6.656, 6.203, 16.225], [9.871, 6.077, 16.671], [8.577, 6.111, 14.414], [5.034, 7.648, 18.07], [6.421, 7.68, 19.923], [0.9, 0.893, 15.808], [7.482, 0.978, 16.113], [10.217, 4.071, 18.47], [3.736, 9.34, 18.746], [2.524, 9.488, 10.952], [6.268, 4.247, 16.504], [1.335, 7.927, 15.139], [4.337, 4.31, 15.013], [5.9, 2.204, 16.326]]}, "run_times": ["melt and quench of 2 cells with the learned potential PET-MAD, 64 runs (162 atoms): 1,989 to 7,762 s each on 4 vCPUs (AMD EPYC, Intel Xeon).", "r²SCAN relaxation, 128 runs (162 atoms): 109 to 644 s each on 16 vCPUs (AMD EPYC, Intel Xeon).", "HSE06 single point, 4 runs (162 atoms): 524 to 730 s each on 16 vCPUs (AMD EPYC)."]}